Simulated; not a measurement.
{"formula": "Ba2HfSeS3", "space_group": "Immm", "property": "dielectric response", "method": {"name": "r²SCAN perturbation theory for the field, and r²SCAN+rVV10 finite displacements for the vibrations, at 0 K", "program": "dft", "known_error": "In our tests against measurements, in r²SCAN, electronic permittivities over 5, in transition metals' compounds, were typically 16% too high (12 crystals), and static ones over 40 were from 6 to 130% too high, the largest worst (8, mostly measured at room temperature)."}, "notes": ["In our tests on crystals that have gaps under 1.5 eV and no Pb or Bi, the electronic permittivity was up to 40% off.", "The indices and the reflectance, at normal incidence, hold well below the gap and above the vibrations, and the polarisability is by Clausius and Mossotti's relation. A single permittivity is a mean over directions, and the single index and the reflectance follow from the mean electronic permittivity. The principal indices are listed lowest first, and the birefringence is their spread.", "Tensors have x along a and y in the plane of a and b, and a Born tensor is that of the atom at its site's listed position, with a row for each direction of the field. An element's sites are numbered in the structure's order.", "The listed frequencies are harmonic, at Γ and transverse, with each degenerate set given once. Stability away from Γ wasn't calculated.", "The values leave out spin–orbit coupling."], "caution": "Some of these results are doubtful; see the notes after them.", "structure": {"cell": {"a": 4.929, "b": 5.123, "c": 15.747}, "sites": [["Ba", "4i", 0, 0, 0.3562], ["Hf", "2a", 0, 0, 0], ["Se", "2d", 0.5, 0, 0.5], ["S", "2b", 0, 0.5, 0.5], ["S", "4i", 0, 0, 0.1624]], "relaxed_in": "r²SCAN+rVV10", "starting_structure": "a calculated one from the Alexandria database"}, "values": {"static_permittivity": 42.6, "electronic_permittivity": 6.38, "ionic_permittivity": 36.3, "refractive_index": 2.53, "principal_refractive_indices": [2.417, 2.568, 2.587], "birefringence": 0.17, "reflectance_below_the_gap": 0.187, "electronic_polarisability_Å3_per_formula_unit": 30.5, "static_permittivity_tensor": [[46.0, 0, 0], [0, 65.4, 0], [0, 0, 16.5]], "electronic_permittivity_tensor": [[6.59, 0, 0], [0, 6.69, 0], [0, 0, 5.84]], "born_charges_e": [{"site": "Ba", "mean": 2.72, "tensor": [[2.54, 0, 0], [0, 2.55, 0], [0, 0, 3.08]]}, {"site": "Hf", "mean": 6.7, "tensor": [[7.64, 0, 0], [0, 7.37, 0], [0, 0, 5.1]]}, {"site": "Se", "mean": -3.06, "tensor": [[-2.23, 0, 0], [0, -5.45, 0], [0, 0, -1.5]]}, {"site": "S1", "mean": -3.31, "tensor": [[-6.12, 0, 0], [0, -2.33, 0], [0, 0, -1.47]]}, {"site": "S2", "mean": -2.89, "tensor": [[-2.18, 0, 0], [0, -2.35, 0], [0, 0, -4.14]]}], "infrared_active_frequencies_cm-1": [39, 41, 77, 78, 99, 106, 112, 115, 141, 262, 263, 355], "permittivity_that_each_adds": [12.9, 1.93, 9.35, 1.96, 0.08, 1.15, 4.4, 0.54, 1.85, 0.29, 1.08, 0.7], "other_optical_frequencies_cm-1": [45, 62, 116, 129, 131, 320], "highest_polar_longitudinal_frequency_cm-1": 420}, "ground_state": {"method": "r²SCAN+rVV10", "program": "dft", "energy_above_hull_meV_per_atom": 79, "magnetic_order": "none"}, "notes_on_the_results": {"notes": ["The least direct gap is only 1.19 eV in r²SCAN+rVV10, whose gaps are usually too narrow, so the electronic permittivity and the figures that grow with it may be too large. In our tests r²SCAN's ε∞ was 7% above measurement in GaAs, but 29% in Cu₂O, whose band edge has d states.", "Of the 36.3 that the ions add to the mean permittivity, 12.9 comes from the vibration at 39 cm⁻¹ (kinetic energy 44% Ba, 39% S and 11% Hf), 9.35 from that at 77 cm⁻¹ (62% S and 36% Hf) and 4.40 from that at 112 cm⁻¹ (79% S and 17% Hf). The polar vibrations' mean frequency, weighted by what each adds and taken over inverse squares, is 54 cm⁻¹.", "The lowest optical vibration's kinetic energy is 44% Ba, 39% S and 11% Hf, and the highest one's 94% S.", "The structure's symmetry forbids piezoelectricity.", "The remaining notes are on the crystal's structure and ground state.", "At its size, the gap in r²SCAN+rVV10 is typically 20 to 40% too narrow, by our tests, and can be under half the real one."]}, "run_times": {"this_property": ["r²SCAN+rVV10 finite-difference Γ-point phonons with their ground state, 2 runs (7 atoms): 56 s (144 k-points) and 2.3 min (480 k-points) on 16 vCPUs (Intel Xeon).", "r²SCAN DFPT permittivity and Born charges with their ground state (7 atoms, 144 k-points, 576-point k-mesh for the density and further k-points of its own for the field's response): 96 s on 16 vCPUs (Intel Xeon).", "Together these used 78 vCPU-minutes."]}}